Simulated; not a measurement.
{"formula": "MoFeAs2", "space_group": "Pmc2_1", "property": "Bader charges", "method": {"name": "r²SCAN, with Bader's analysis of the density", "program": "our DFT code", "known_error": "In our tests on over 100 crystals, our DFT code's and VASP's mean charges of an element differed by 0.01 e in the median, and by about 0.3 e at most, in perchlorates, where our DFT code's match a calculation with all the electrons."}, "notes": ["Sites are numbered by element in the order of the structure's list, and are given only where an element's atoms differ by 0.05 e or more.", "A Bader charge is not an oxidation state: in a salt it's usually smaller, and in an alloy it also counts how the atoms share the space.", "Our own script averages the atoms' charges, and gives any maximum of the density on a bond between two like atoms of a non-metal or metalloid to those atoms.", "Electrons between the atoms, as in an electride, count as an atom's unless the density has a maximum there.", "The remaining notes are on the crystal's structure and ground state.", "r²SCAN puts the magnetic metals Cr, Fe and Co too low in energy beside many of their compounds, so one that has been made can seem unstable, most of all where that element is among its competing phases.", "r²SCAN can give a metal moments that are too large, or that the real one lacks, and can choose the wrong order."], "structure": {"cell": {"a": 3.38, "b": 6.21, "c": 5.859}, "sites": [["Mo", "2a", 0, 0.0658, 0], ["Fe", "2b", 0.5, 0.4341, 0.0188], ["As", "2a", 0, 0.3321, 0.317], ["As", "2b", 0.5, 0.1851, 0.6967]], "relaxed_in": "r²SCAN", "starting_structure": "a calculated one from the Alexandria database"}, "values": {"mean_charges_e": {"Mo": 0.71, "Fe": 0.5, "As": -0.6}, "charges_of_unlike_sites_e": {"As1": -0.57, "As2": -0.64}, "mean_basin_volumes_Å3": {"Mo": 14.5, "Fe": 11.2, "As": 17.9}}, "ground_state": {"method": "r²SCAN", "program": "our DFT code", "energy_above_hull_meV_per_atom": 70, "magnetic_order": "ferromagnetic"}, "run_times": {"this_property": ["Our DFT code, r²SCAN single point with Bader charges (8 atoms, 768 k-points, spin-polarised): 79 s on 16 vCPUs (AMD EPYC)."]}}